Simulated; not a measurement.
{"formula": "Rb2LiRhF6", "space_group": "Fm-3m", "property": "orbital make-up of the electronic states", "method": {"name": "r²SCAN, with Löwdin's projections of the states", "program": "our DFT code", "known_error": "In our tests on 61 crystals, our DFT code and VASP agreed within 0.05 eV on a centre and 1 point on a share nine times in ten, but another choice of orbitals often changes a share by 10 to 60% of itself, and typically moves a centre by 0.1 eV, or by 0.3 for an early metal's d and 0.7 for a metal's p."}, "notes": ["Our DFT code projects the states on free atoms' orbitals, made orthogonal by Löwdin's method, and our own script averages over energy, so counts and shares are approximate.", "A shell's centre is the mean energy of the middle 80% of its filled states, over all its element's atoms, and its marks are the means around their 10% and 90% points. Its count includes its share of the bonds, so a formally empty shell has one too.", "What a shell has below the lowest energy that is counted, as in the 2s bands of N, O and F, is left out, so its count can be short.", "Energies are from the valence-band top, and states are counted down to −12 eV, or −17 for Rb 4p. A shell may have gaps between its marks, so its centre is a mean and needn't be a level. Weight in a distant band can pull a mark far out, and the centre too.", "The shares of the highest filled and the lowest empty state are means over any states that are degenerate with them. Those within 0.3 eV can differ, since a flatter band nearby can outweigh that state.", "The rest of the states lies in shells that aren't named, such as most elements' outer s, or in no orbital, as between the atoms. Most metals' empty p shells aren't projected on, so their neighbours' counts and shares take in part of that weight.", "These states are calculated without spin–orbit coupling, which would split Rb 4p.", "The remaining notes are on the crystal's structure and ground state.", "In our tests on compounds of Rh, Ir, Pd, Pt or Au with oxygen or a halogen, the gap in r²SCAN was typically 30 to 50% narrower than HSE06's, which may itself be too wide."], "values": {"filled_shells": {"Rb 4p": {"electrons_per_atom": 6.0, "centre_eV": -8.78, "lower_mark_eV": -9.0, "upper_mark_eV": -7.9}, "Rh 4d": {"electrons_per_atom": 7.1, "centre_eV": -1.83, "lower_mark_eV": -5.7, "upper_mark_eV": 0.0}, "F 2p": {"electrons_per_atom": 5.7, "centre_eV": -3.86, "lower_mark_eV": -5.5, "upper_mark_eV": -2.5}}, "shares_within_0.3_eV_of_the_valence_band_top_percent": {"Rh 4d": 72, "F 2p": 27, "the rest": 1}, "shares_within_0.3_eV_of_the_conduction_band_bottom_percent": {"Rh 4d": 67, "F 2p": 27, "the rest": 6}, "shares_of_the_highest_filled_state_percent": {"Rh 4d": 70, "F 2p": 29, "the rest": 1}, "shares_of_the_lowest_empty_state_percent": {"Rh 4d": 68, "F 2p": 23, "the rest": 9}}, "structure": {"cell": {"a": 8.216}, "sites": [["Rb", "8c", 0.25, 0.25, 0.25], ["Li", "4a", 0, 0, 0], ["Rh", "4b", 0.5, 0.5, 0.5], ["F", "24e", 0.2569, 0, 0]], "relaxed_in": "r²SCAN", "starting_structure": "a calculated one from the Materials Project"}, "ground_state": {"method": "r²SCAN", "program": "our DFT code", "energy_above_hull_meV_per_atom": 0, "magnetic_order": "none"}, "notes_on_the_results": {"notes": ["The highest energy at which Rb 4p holds most of the states is −8.47 eV, and the next band begins 2.30 eV above that."]}, "run_times": {"this_property": ["Our DFT code, r²SCAN single point with density of states (10 atoms, 6×6×6 k-mesh, 12×12×12 k-mesh for the density of states): 5 s on 16 vCPUs (Intel Xeon)."]}}